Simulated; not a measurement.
{"formula": "CaSnSiO5", "space_group": "C2/c", "property": "relaxed structure and ground state", "method": {"name": "PBE", "program": "dft", "in_general": "The crystal is relaxed with density functional theory in a plane-wave PAW code, using PBE, a GGA functional, with spin. DFT starts from a learned potential's guess (PET-MAD or PET-OMat) where that lies near the starting structure, and from the starting structure too where the guess goes far. A few collinear magnetic orders are tried wherever a moment survives, and the relaxation keeps the starting symmetry unless such an order lowers it. All this is at 0 K, for perfectly ordered crystals, without zero-point energy, spin–orbit coupling, a Hubbard U or long-range dispersion forces."}, "values": {"volume_Å3_per_atom": 12.69, "density_g_per_cm3": 4.36, "formation_energy_eV_per_atom": -2.482, "band_gap_eV": 3.25, "least_direct_gap_eV": 3.29, "magnetic_order": "none"}, "structure": {"cell": {"a": 6.798, "b": 8.981, "c": 7.264, "beta": 113.69}, "sites": [["Ca", "4e", 0, 0.3369, 0.25], ["Sn", "4a", 0, 0, 0], ["Si", "4e", 0, 0.6807, 0.25], ["O", "4e", 0, 0.0886, 0.25], ["O", "8f", 0.1086, 0.2141, 0.6278], ["O", "8f", 0.1746, 0.4349, 0.9106]], "relaxed_in": "PBE", "starting_structure": "a measured one from the Crystallography Open Database", "before_relaxation": {"space_group": "C2/c", "cell": {"a": 6.668, "b": 8.89, "c": 7.152, "beta": 113.36}, "sites": [["Ca", "4e", 0, 0.3372, 0.25], ["Sn", "4a", 0, 0, 0], ["Si", "4e", 0, 0.6815, 0.25], ["O", "4e", 0, 0.087, 0.25], ["O", "8f", 0.112, 0.2116, 0.63], ["O", "8f", 0.176, 0.4321, 0.9147]]}}, "measured": ["Measured at an unlisted temperature: a = 6.668 Å, b = 8.890 Å, c = 7.152 Å and β = 113.36° (Rath et al., American Mineralogist 88, 293, 2003; COD 9002892). The relaxed volume is 4.3% larger. In the measured cell, the relaxed fractional coordinates put every atom within 0.04 Å of its measured place."], "notes_on_the_results": {"notes": ["Relaxed CaSnSiO₅: space group C2/c, 16 atoms in the primitive cell, 12.69 Å³ per atom, 4.36 g/cm³", "Neighbours: Ca has 7 O at 2.23 to 2.77 Å [2 more O at 3.26 Å]. Sn has 6 O (2 at 1.98, 2 at 2.12 and 2 at 2.13 Å) [SnO₆ octahedron, angles 85 to 95°]. Si has 4 O (2 at 1.65 and 2 at 1.66 Å) [SiO₄ tetrahedron, angles 102 to 113°]. O1 has 2 Sn at 1.98 Å (133° apart) and 1 Ca at 2.23 Å. O2 has 1 Si at 1.66 Å, 1 Sn at 2.13 Å (Si–O–Sn 127°) and 2 Ca at 2.49 and 2.77 Å. O3 has 1 Si at 1.65 Å, 1 Sn at 2.12 Å (Si–O–Sn 139°) and 1 Ca at 2.42 Å. The shortest Ca–Si distance is 3.09 Å, Sn–Si 3.39 Å, Ca–Sn 3.47 Å and Sn–Sn 3.63 Å.", "Formation energy: −2.482 eV per atom, from fcc Ca (space group Fm-3m), grey Sn (space group Fd-3m), Si (space group Fd-3m) and O₂ molecules.", "Magnetism: no moments survive from a start with parallel spins.", "Band gap (PBE): 3.25 eV, indirect, from the zone-boundary point k = (0.5, 0.5, 0) to Γ. The least direct gap is 3.29 eV, at Γ. Here k is in the reciprocal axes of the conventional cell."]}, "run_times": {"this_calculation": ["PBE single point, 2 runs (16 atoms): 8 s (48 k-points, spin-polarised) and 11 s (245 k-points) on 4 vCPUs (AMD EPYC).", "PBE relaxation (16 atoms, 48 k-points, 7 steps): 9 s on 4 vCPUs (AMD EPYC).", "PBE single point with band energies (16 atoms, 48 k-points, bands at 117 k-points): 6 s on 16 vCPUs (AMD EPYC).", "PBE single point with band energies (16 atoms, 48 k-points, bands at 27 k-points): 6 s on 4 vCPUs (AMD EPYC).", "Together these used 3.9 vCPU-minutes."]}}